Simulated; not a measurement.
{"step": "Co(PF2)* → Co* + PF2*", "face": "CoAl(110)", "about": "Part of a network of reactions for the thermal atomic layer deposition of CoAl on itself. The slab was cut from the crystal at rev-vdW-DF2's lattice (a = 2.839 Å), and is 6.2 Å thick, with its lowest 50% of atoms held and Al and Co outermost. It's the face that NiAl and RhAl have lowest in rev-vdW-DF2, and its surface energy is 5% above that of CoAl's own lowest, (210), at the middle of the film's range of chemical potentials. In rev-vdW-DF2's tests of this slab with Cl, CO and an adatom, a finer k-mesh than the energies' moved an energy of adsorption by up to 0.02 eV (0.8%), a wider cell (where the site was the same) by 0.006 eV (0.3%), and more held layers by 0.04 eV (1.9%), where the percentages are of those energies' mean size. The clean slab has no moment in rev-vdW-DF2, but r²SCAN+rVV10 has a magnetic state that is 41 meV an atom lower, which isn't used.", "method": "Plane-wave PAW DFT in our DFT code. rev-vdW-DF2 made the structures and vibrations, from starts that learned potentials proposed, and r²SCAN+rVV10, optB88-vdW and RPBE are single points on those structures. optB88-vdW is close kin to rev-vdW-DF2, so their agreement shows little, and RPBE has no dispersion, so it binds large fragments too weakly. A star marks what is adsorbed. Each fragment is alone in its cell on a clean face, where a film that grows is crowded and rough. Energies are electronic, with no zero-point energy unless they say so. The slab is Al32Co32, with its lowest 32 atoms held, in a cell of 0.91 nm² by 22.5 Å, with a dipole correction. Its k-mesh is 2×2 shifted for structures and 3×3 shifted for energies, which are extrapolated from a Gaussian smearing of 0.2 eV. Each energy had a search for lower electronic states. rev-vdW-DF2's also tested for a magnet, and the other methods have spin only where it found one. Wavenumbers are with the slab held still, so by the reduced mass the stretch of a bond to one of its atoms is too low, by up to about half where that atom is much the lighter. Reactants and products are each at their lowest found, and apart, from runs that aren't among those timed here. Atoms count as bonded within 1.22 times the sum of their covalent radii plus 0.1 Å, and hollows of different stacking aren't told apart.", "search": "The learned potential PET-MAD began 18 scans and 40 guesses with the bonds half made, and refined the lowest, which it also tried at 24 other places. Another learned potential climbed from 32 copies of the lowest tops. DFT tried 2 of the lowest paths, and a lower one may exist. Moves between sites and conformers are taken to be faster than the step. One calculator jumped between all these structures, which is the likely cause of any warning on its trajectory's energy.", "known_errors": ["Against 15 barriers of small molecules on Ru, Rh, Ir and NiAl, derived from measurements (three are those of functionals that match molecular beams, one of them RPBE), the mean absolute error was 0.41 eV (46% of the mean size) in rev-vdW-DF2, 0.50 (55%) in r²SCAN+rVV10, 0.35 (39%) in optB88-vdW and 0.16 (18%) in RPBE. On average rev-vdW-DF2 put the 7 from the gas 0.56 eV (77%) too low, the 5 splittings on the surface 0.29 eV (31%) too low and the 3 recombinations 0.28 eV (22%) too high. In rev-vdW-DF2, 29 differences between them of over 0.2 eV (0.87 on average) were 58% off, and 86% had the right sign. So rev-vdW-DF2 missed our pass mark (0.2 eV and 25%, with differences under 50% off and 85% right in sign). RPBE met it. Trends between faces are barely tested. No measured case had a halogen, a precursor or a large ligand, or was on Mo or a silicide.", "In all 26 whole reactions that were checked against tabulated enthalpies (of metal halides, carbonyls and RuO₄), all four methods put the way from the gaseous precursor to the film too far uphill, by a mean 1.6 to 1.9 eV a molecule (47% to 57% of the mean size). Their spread doesn't show this error, and how it's shared among the steps is unknown.", "A random 162 steps were searched again on PET-MAD alone, about three times as hard and from another seed. In rev-vdW-DF2 its top was over 0.1 eV lower (about 14% of a typical barrier) in 24, and that much higher in 11. Only 10 of the lower ones were converged saddles that lead to the products, and those were at most 0.5 eV lower.", "As a test of the program alone, VASP made r²SCAN+rVV10 single points on the same structures for 1099 steps of smaller fragments without spin. Its barriers differed from our DFT code's by a mean 0.004 eV (0.6% of their mean size), and by at most 0.03."], "outcome": "The top is a saddle that was converged on DFT's forces, with a negative curvature along its mode. DFT relaxations from its two sides gave the structures before and after it. Those could stop at 0.05 eV/Å, so either may be a shelf and no true minimum.", "top_above_the_reactants_eV": {"rev-vdW-DF2": 0.13, "optB88-vdW": 0.12, "RPBE": 0.07}, "reaction_energy_eV": {"rev-vdW-DF2": -0.61, "optB88-vdW": -0.57, "RPBE": -0.6, "signs": "agree"}, "rates": {"about": "By transition-state theory, at kT/h over the highest in free energy of the top and the two sides, with no tunnelling, diffusion or count of equivalent paths. Where two fragments meet, a constant is per site, and is to be multiplied by both coverages. The adsorbate's atoms vibrate harmonically on a rigid slab, with imaginary modes and those under 50 cm⁻¹ raised to that, which understates the entropy of what is loosely bound.", "°C": [200, 300, 400], "forward": {"rev-vdW-DF2_zero_point_change_to_the_top_eV": 0.0, "rev-vdW-DF2_prefactor_over_the_top_at_300_°C_per_s": "3.6e+12", "log10_rate_constant_per_s": {"rev-vdW-DF2": [11.2, 11.4, 11.6], "r²SCAN+rVV10": [10.0, 10.5, 10.8], "optB88-vdW": [11.3, 11.5, 11.7], "RPBE": [11.8, 11.9, 12.0], "range": [1.8, 1.4, 1.2], "range_without_RPBE": [1.3, 1.0, 0.9]}}, "backward": {"rev-vdW-DF2_zero_point_change_to_the_top_eV": -0.01, "rev-vdW-DF2_prefactor_over_the_top_at_300_°C_per_s": "3.2e+12", "log10_rate_constant_per_s": {"rev-vdW-DF2": [4.8, 6.2, 7.1], "r²SCAN+rVV10": [4.6, 6.0, 7.0], "optB88-vdW": [5.3, 6.5, 7.4], "RPBE": [5.5, 6.7, 7.6], "range": [0.9, 0.7, 0.6], "range_without_RPBE": [0.7, 0.5, 0.4]}}}, "in_rev-vdW-DF2": {"apart": {"Co(PF2)*": "Co to 2 Al and 1 Co; P to 2 Al and 2 Co", "Co*": "Co to 2 Al and 2 Co", "PF2*": "P to 2 Al and 2 Co"}, "along_the_path": {"before": {"eV_against_the_top_on_the_structures_mesh": -0.12, "parting_Co1–F2_Å": 2.14, "bonded": "Co to 2 Al and 1 Co; P to 2 Al and 2 Co"}, "top": {"eV_against_the_top_on_the_structures_mesh": 0.0, "parting_Co1–F2_Å": 2.87, "bonded": "Co to 2 Al and 1 Co; P to 2 Al and 2 Co"}, "after": {"eV_against_the_top_on_the_structures_mesh": -0.72, "parting_Co1–F2_Å": 4.17, "bonded": "Co to 2 Al and 2 Co; P to 2 Al and 2 Co"}}, "at_the_top": {"bonds_to_the_slab_Å": {"Co1–Co(s)": [2.13], "Co1–Al(s)": [2.38, 2.65], "P3–Co(s)": [2.11, 2.11], "P3–Al(s)": [2.71, 2.73]}, "own_bonds_Å": {"F2–P3": 1.65, "P3–F4": 1.62}, "bader_charge_e": -0.81, "bader_charges_e": {"Co1": -0.27, "F2": -0.81, "P3": 1.08, "F4": -0.8}, "work_function_eV": {"clean": 5.0, "with_it": 4.93}, "d_band_centre_of_the_bonded_atoms_when_clean_eV": -0.72, "moment_of_the_cell_μB": 2.41, "largest_move_of_a_slab_atom_Å": 0.17, "wavenumbers_cm-1": "58i 75 110 120 122 211 223 238 312 407 666 741", "structure_Å": "Co1 0.00 0.00 1.65; F2 -2.64 -0.18 2.75; P3 -3.61 0.43 1.57; F4 -4.60 1.10 2.68; Al(s) -1.83 -0.81 -0.08; Al(s) -0.39 1.64 -0.03; Co(s) 0.61 -0.79 -0.24; Al(s) -5.36 1.66 -0.10; Co(s) -4.36 -0.67 -0.06; Co(s) -2.85 1.51 -0.08"}}, "doubts": ["Some of these results are doubtful; see the notes after them."], "notes_on_the_results": {"doubts": ["Co(PF2)* has a ligand that touches its Co only by another atom than the usual P, which is 2.84 Å away.", "Co(PF2)* has a moment, but r²SCAN+rVV10 would make the whole slab a magnet. So that method ran without spin, and its energy includes rev-vdW-DF2's change with spin, of -0.45 eV.", "Co* has a moment, but r²SCAN+rVV10 would make the whole slab a magnet. So that method ran without spin, and its energy includes rev-vdW-DF2's change with spin, of -0.68 eV.", "Co* has a moment in RPBE that differs from rev-vdW-DF2's by over 2 μB, so that energy may include the slab's own magnetism.", "Co* had the program's warning on its electronic state: unconfirmed state.", "The top has a moment, but r²SCAN+rVV10 would make the whole slab a magnet. So that method ran without spin, and its energy includes rev-vdW-DF2's change with spin, of -0.61 eV."]}, "run_times": ["a search for a fragment's poses with the learned potential PET-MAD (68 atoms): 427 s on 16 vCPUs (AMD EPYC).", "a search for a step's saddles with the learned potential PET-MAD (68 atoms): 812 s on 16 vCPUs (AMD EPYC).", "rev-vdW-DF2 search for a saddle and its ends in our DFT code, with the learned potential PET-MAD choosing the steps (68 atoms): 1,228 s on 16 vCPUs (Intel Xeon).", "rev-vdW-DF2 relaxation of a slab in our DFT code (64 atoms): 17 s on 16 vCPUs (AMD EPYC).", "rev-vdW-DF2 single point on a slab in our DFT code, with a search for lower electronic states, 4 runs (64 to 68 atoms): 11 to 416 s each on 16 vCPUs (AMD EPYC).", "r²SCAN+rVV10 single point on a slab in our DFT code, with a search for lower electronic states, 2 runs (64 to 68 atoms): 62 to 108 s each on 16 vCPUs (AMD EPYC).", "optB88-vdW single point on a slab in our DFT code, with a search for lower electronic states, 2 runs (64 to 68 atoms): 23 to 248 s each on 16 vCPUs (AMD EPYC).", "RPBE single point on a slab in our DFT code, with a search for lower electronic states, 2 runs (64 to 68 atoms): 15 to 226 s each on 16 vCPUs (AMD EPYC).", "searches for saddles and their ends with a learned potential, and not DFT (68 atoms): 19 s on one shared H100.", "rev-vdW-DF2 force constants of an adsorbate by finite differences in our DFT code (68 atoms): 444 s on 16 vCPUs (Intel Xeon)."]}